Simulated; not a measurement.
{"formula": "BaRhSbO6", "space_group": "P312", "property": "effective masses", "method": {"name": "r²SCAN without spin–orbit coupling or phonons, as the bare bands' conductivity masses, averaged over each edge's carriers at 300 K", "program": "The DFT code and BoltzTraP2 26.3.1", "known_error": "We have no test on magnets or on bands as narrow as its electrons' and holes', whose masses depend strongly on the functional, and whose real carriers often hop as small polarons."}, "notes": ["A carrier's mass is the harmonic mean over directions.", "The distance to the next band is the least at one k-point, among the states within 0.1 eV of the edge.", "Spin–orbit coupling on its heavy atoms can change the masses markedly.", "The moments are held in their order, which a real crystal may have lost at 300 K. Another order, even of nearly the same energy, can halve or double a heavy mass.", "Values are capped at 50 mₑ. A heavier mass is only rough, and the interpolation's noise can make it far too light.", "The remaining notes are on the crystal's structure and ground state.", "The magnetic orders were compared without spin–orbit coupling, which is strong on Rh, and can change which is lowest.", "r²SCAN can choose the wrong magnetic order, or give one to a crystal that really has none."], "caution": "Some of these results are doubtful; see the notes after them.", "values": {"electron_mass_mₑ": 32, "electron_masses_by_direction_mₑ": {"in the ab plane": 21, "along c": "over 50"}, "electron_density_of_states_mass_mₑ": 25, "effective_density_of_conduction_states_at_300_K_per_cm3": 3.2e+21, "distance_to_the_next_conduction_band_of_its_spin_eV": 0.0, "hole_mass_mₑ": 3.4, "hole_masses_by_direction_mₑ": {"in the ab plane": 2.3, "along c": "over 50"}, "hole_density_of_states_mass_mₑ": 5.3, "effective_density_of_valence_states_at_300_K_per_cm3": 3.1e+20, "distance_to_the_next_valence_band_of_its_spin_eV": 0.4}, "structure": {"cell": {"a": 5.269, "c": 5.772}, "sites": [["Ba", "1a", 0, 0, 0], ["Rh", "1d", "1/3", "2/3", 0.5], ["Sb", "1f", "2/3", "1/3", 0.5], ["O", "6l", 0.0051, 0.3908, 0.3065]], "relaxed_in": "r²SCAN", "starting_structure": "a calculated one from the Alexandria database"}, "ground_state": {"method": "r²SCAN", "program": "dft", "energy_above_hull_meV_per_atom": 50, "magnetic_order": "antiferromagnetic"}, "notes_on_the_results": {"notes": ["Electrons: 21.4 mₑ in the ab plane and 620 along c, with a harmonic mean of 31.5. Their density-of-states mass, with all bands and valleys, is 25.2 mₑ. Two bands of one spin meet at the edge.", "Holes: 2.28 mₑ in the ab plane and 120 along c, with a harmonic mean of 3.39. Their density-of-states mass, with all bands and valleys, is 5.32 mₑ. At the edge's own wavevector, the next band of its spin lies 0.52 eV lower. Among the states within 0.1 eV of the edge, that vertical distance falls to about 0.40 eV.", "The gap of these bands, 0.41 eV, is well under HSE06's, 1.70, but HSE06 can overstate the gaps of such compounds, so either may be the nearer.", "The real crystal may be a metal, without these band edges.", "The magnetic cell is twice as large as the crystal's primitive cell. That folds the bands, so the next band can be the same one, brought from another wavevector.", "The remaining notes are on the crystal's structure and ground state.", "Without a U, the gap in r²SCAN of a compound with moments on an open d shell can be several times too narrow."]}, "run_times": {"this_property": ["r²SCAN single point with band energies, 6 runs (18 atoms, 196 k-points, spin-polarised): from 15 s (bands at 2 k-points) to 99 s (bands at 320 k-points) on 16 vCPUs (AMD EPYC), summing to 4.5 min.", "BoltzTraP2, band interpolation and Boltzmann transport (18 atoms, 8 bands, 156 irreducible k-points): 6 s on 4 vCPUs (AMD EPYC).", "Together these used 73 vCPU-minutes."]}}